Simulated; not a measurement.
{"formula": "CuSbSe2", "space_group": "Pnma", "property": "vacancy", "of": {"defect": "Cu vacancy", "charge": 0}, "method": {"name": "r²SCAN+rVV10 supercell, relaxed in a fixed cell", "program": "dft", "known_error": "In 25 pure metals the vacancy's energy was 0.3 eV from the measured one on average and up to 1.1 eV off, and five vacancies other than O's in compounds with a gap were 0.2 to 1.1 eV too low; no alloy or metallic compound was checked, and of magnetic compounds only two oxides, whose O vacancies were 0.3 and 0.9 eV too high."}, "notes": ["It is in a supercell of 64 atoms that repeats every 10.2 Å.", "In the compound the chemical potential of Cu is at most its element's, and wherever it is lower, the vacancy costs less by as much.", "This functional tends to spread holes that may really be localised, with a distortion and a deep level, and no starting structure was made to localise a single one.", "Only the neutral defect was calculated, though in a crystal with a gap a charged one may cost less.", "The values leave out spin–orbit coupling.", "The remaining notes are on the crystal's structure and ground state.", "r²SCAN+rVV10 puts Cu's and Ag's filled d levels too high, so such a compound's gap is typically 0.6 to 1.1 eV too narrow, and can close."], "structure": {"cell": {"a": 6.347, "b": 3.969, "c": 14.923}, "sites": [["Cu", "4c", 0.2462, 0.25, 0.1716], ["Sb", "4c", 0.2749, 0.25, 0.9404], ["Se", "4c", 0.1213, 0.25, 0.3236], ["Se", "4c", 0.3756, 0.25, 0.5972]], "relaxed_in": "r²SCAN+rVV10", "starting_structure": "a calculated one from the Materials Project"}, "values": {"formation_energy_with_its_atom_put_in_its_element_eV": 0.23, "the_same_with_no_atom_moved_eV": 0.44, "element_as": "fcc Cu (space group Fm-3m)", "change_of_net_moment_muB": null}, "ground_state": {"method": "r²SCAN+rVV10", "program": "dft", "energy_above_hull_meV_per_atom": 0, "magnetic_order": "none"}, "notes_on_the_results": {"notes": ["Relaxing moves the nearest atoms: 4 Se by 0.01 to 0.13 Å inwards.", "It has no moment in this cell, where both spins share an odd number of electrons equally, though a lone vacancy would have at least one unpaired. The crystal's gap in r²SCAN+rVV10 is 0.71 eV, and the vacancy leaves 1.0 holes in the valence band or near it. Electrons or holes crowd the band of so small a cell, and an estimate of that, 0.09 eV, has been taken off the energy.", "A learned potential (PET-OMat) gave DFT its first guess, and found no other low minimum by pushing the atoms around this vacancy."]}, "run_times": {"this_property": ["The learned potential PET-OMat, relaxations of a supercell with a vacancy (63 atoms, 1 defect position): 27 s on 16 vCPUs (Intel Xeon).", "r²SCAN+rVV10 relaxation in a fixed cell, 2 runs (8 k-points, 5 steps): 74 s (63 atoms) and 81 s (64 atoms) on 16 vCPUs (Intel Xeon).", "r²SCAN+rVV10 single point, 4 runs (63 atoms): from 50 s (8 k-points) to 2.5 min (32 k-points) on 16 vCPUs (Intel Xeon), summing to 7.1 min.", "r²SCAN+rVV10 single point (16 atoms, 32 k-points): 10 s on 4 vCPUs (Intel Xeon 6975P-C).", "Together these used 2.7 vCPU-hours.", "Its runs, timed or not, include those on the perfect crystal, but not any shared ones behind its element's energy."]}}